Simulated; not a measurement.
{"series": "Knocking atoms off Si(110), with one H on each top Si atom, then modified (added H: 8 in the cell, or 6.4 per nm²), along the normal", "what_changes": "the kicked atoms", "about": "These values are gathered from the members' own records, and the series may have further members that aren't given here. A pair of members is compared in the methods that have both. The methods disagree on it if two put it in opposite orders, each by more than any stated margin, and it's otherwise too close to tell if one is within that margin. Signs are counted likewise. A percentage is null where the mean size is within the margin. Agreement between methods doesn't show that they're right.", "quantities": [{"quantity": "the least kick that takes it off, in eV", "methods_and_checks": ["Molecular dynamics in r²SCAN in VASP, on few k-points, with each threshold found to within 3%. Where surfaces are compared, each has one site, chosen for its few bonds to the host, and beside a foreign atom if any is. It needn't be the easiest site. A group's atoms all get the same velocity, and the threshold for a recoil of just one of them could be quite different. A sample was searched again in other functionals. Three thresholds in r²SCAN were checked against electron-beam damage. A threshold's largest part is the energy to free an atom, which was checked by 24 elements' cohesive energies, without zero-point or spin–orbit terms. In r²SCAN those are a mean of 0.36 eV (6%) off, and the differences between elements 0.51 eV (25%), of which 94% have the right sign. The three thresholds meet the marks that were set beforehand, but those differences miss theirs, of 20%, so a comparison between elemental solids is rough."], "members": [{"member": "H from atom 79, with 1 bond to Si", "r²SCAN": 3.95}, {"member": "SiH₃ from atom 64, with 1 bond to Si", "r²SCAN": 5.0}]}, {"quantity": "the frozen removal energy, in eV", "methods_and_checks": ["In VASP, on few k-points. The energy to take the kicked atoms far away with every atom frozen, theirs and the slab's, as single points on the r²SCAN structure. The slab and the free atoms are each neutral, and each the lowest that a few starting spins led to. The other methods start from r²SCAN's electronic states, and only rVV10 has long-range dispersion. Nothing relaxes, so it's more than a desorption energy. It can't be measured."], "members": [{"member": "H from atom 79, with 1 bond to Si", "r²SCAN": 3.82, "r²SCAN+rVV10": 3.83, "PBEsol": 3.86, "RPBE": 3.7, "HSE06": 3.81}, {"member": "SiH₃ from atom 64, with 1 bond to Si", "r²SCAN": 3.1, "r²SCAN+rVV10": 3.21, "PBEsol": 3.3, "RPBE": 2.86, "HSE06": 3.15}], "agreement": {"margin": 0.1, "all methods": {"on_each_member's_sign": {"agree": 2, "disagree": 0}, "on_each_pair's_order": {"agree": 1, "disagree": 0}}, "r²SCAN+rVV10 against r²SCAN": {"on_each_member's_sign": {"agree": 2, "disagree": 0}, "on_each_pair's_order": {"agree": 1, "disagree": 0}, "mean_difference": 0.06, "mean_absolute_difference_as_percent_of_the_mean_size": 1.7, "mean_absolute_difference_in_changes_between_members_as_percent_of_their_mean_size": 13.9}, "PBEsol against r²SCAN": {"on_each_member's_sign": {"agree": 2, "disagree": 0}, "on_each_pair's_order": {"agree": 1, "disagree": 0}, "mean_difference": 0.12, "mean_absolute_difference_as_percent_of_the_mean_size": 3.5, "mean_absolute_difference_in_changes_between_members_as_percent_of_their_mean_size": 22.2}, "RPBE against r²SCAN": {"on_each_member's_sign": {"agree": 2, "disagree": 0}, "on_each_pair's_order": {"agree": 1, "disagree": 0}, "mean_difference": -0.18, "mean_absolute_difference_as_percent_of_the_mean_size": 5.2, "mean_absolute_difference_in_changes_between_members_as_percent_of_their_mean_size": 16.7}, "HSE06 against r²SCAN": {"on_each_member's_sign": {"agree": 2, "disagree": 0}, "on_each_pair's_order": {"agree": 1, "disagree": 0}, "mean_difference": 0.02, "mean_absolute_difference_as_percent_of_the_mean_size": 0.9, "mean_absolute_difference_in_changes_between_members_as_percent_of_their_mean_size": 8.3}}}]}